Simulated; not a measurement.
{"formula": "Tm2(C2O4)3·6H2O", "space_group": "P-1", "property": "refractive index and optical absorption", "method": {"name": "r²SCAN+rVV10 by independent particles, moved to HSE06's gap, without excitons, local fields, phonons or spin–orbit coupling", "program": "our DFT code"}, "notes": ["Local fields would lower the index and the absorption most for light polarised perpendicular to its layers. In our tests on four layered semiconductors, that index less the one within the layers was 0.2 to 0.6 too high, so a large birefringence may be half the real one, and a small one many times too small or of the wrong sign. The 4f electrons of Tm are held in the core, so every transition from or to them is missing, and the real crystal can absorb light below these onsets.", "Coordinates of k are in the reciprocal axes of the conventional cell.", "The remaining notes are on the crystal's structure and ground state.", "Tm is calculated as trivalent, with its 4f electrons held in the core, so their moment and levels are left out. Its PAW file is pslibrary's, regenerated with an added f projector that was set by agreement with VASP.", "Tm's empty 4f level may really lie below the conduction band, and narrow the gap.", "The gap in r²SCAN+rVV10 is usually too narrow, unless a real 4f level lies inside it."], "values": {"refractive_index_at_long_wavelengths": 1.61, "electronic_permittivity": 2.6, "refractive_index_at_589_nm": 1.63, "refractive_index_at_589_nm_by_polarisation": {"at 49° from b": 1.53, "perpendicular to the ab plane": 1.67, "at 40° from a": 1.68}, "birefringence_at_long_wavelengths": 0.148, "birefringence_at_589_nm": 0.156, "abbe_number": 54, "onset_of_direct_absorption_at_1_per_μm_eV": 5.31, "onset_above_band_gap_eV": 0.1, "onset_of_direct_absorption_at_10_per_μm_eV": 6.33, "direct_absorption_at_589_nm_per_μm": 0, "efficiency_of_an_ideal_solar_cell_0.5_μm_thick_by_direct_absorption_percent": 0.0}, "structure": {"cell": {"a": 6.208, "b": 6.508, "c": 9.219, "alpha": 76.99, "beta": 81.65, "gamma": 80.36}, "sites": [["Tm", "2i", 0.1961, 0.2051, 0.1967], ["H", "2i", 0.1395, 0.5468, 0.6358], ["H", "2i", 0.1483, 0.4393, 0.806], ["H", "2i", 0.2975, 0.5883, 0.3735], ["H", "2i", 0.422, 0.6952, 0.4616], ["H", "2i", 0.3379, -0.0058, 0.7323], ["H", "2i", 0.4351, 0.1207, 0.8309], ["C", "2i", 0.0842, 0.8991, 0.0193], ["C", "2i", 0.0901, 0.036, 0.5338], ["C", "2i", 0.4785, 0.4656, 0.9293], ["O", "2i", 0.0484, 0.5134, 0.7327], ["O", "2i", 0.0707, 0.744, 0.9631], ["O", "2i", 0.0948, 0.9705, 0.6726], ["O", "2i", 0.2179, 0.1502, 0.4476], ["O", "2i", 0.2216, 0.9082, 0.1031], ["O", "2i", 0.2842, 0.6432, 0.4645], ["O", "2i", 0.3511, 0.3271, 0.95], ["O", "2i", 0.4294, 0.4484, 0.1937], ["O", "2i", 0.4726, 0.0123, 0.7702]], "relaxed_in": "r²SCAN+rVV10", "starting_structure": "a measured one from the Crystallography Open Database"}, "ground_state": {"method": "r²SCAN+rVV10", "program": "our DFT code", "energy_above_hull_meV_per_atom": 21, "magnetic_order_without_4f_moments": "none"}, "notes_on_the_results": {"notes": ["Every transition is moved up by 1.35 eV, which makes the least direct gap 5.28 eV, as in HSE06. The band gap in HSE06 is 5.22 eV, and without phonons nothing is absorbed between the two.", "The transition across r²SCAN+rVV10's least direct gap, at the zone-boundary point k = (0.5, 0.5, 0), is weak: its Kane energy 2|p|²/m is 0.02 eV, as a mean over polarisations. No transition at that point up to 3.0 eV higher has a mean Kane energy of 1 eV.", "Some polarisation reaches 1 per μm at 5.28 eV, and at 5.81 eV all of them do, a spread of 0.53 eV. The first polarisation lies at 43° from a and the last at 11° from c, 66° apart. In between, the strongest absorption falls back to 1.4 per μm, at 5.57 eV.", "Up to 12 eV, the mean ε₂, smoothed, has peaks of 2.1 at 7.1 eV, 2.3 at 9.6 eV and 2.2 at 11.0 eV.", "The onsets share the error of HSE06's gap. In our tests on crystals other than halides to which it gave 4 to 6 eV, HSE06 missed 14 measured band gaps by 0.4 eV on average, nearly always too narrow, and 28 edges of absorption by as much, either way.", "The remaining notes are on the crystal's structure and ground state.", "Its volume ends 7% smaller than in the measured structure from which it began. The calculation leaves out thermal and zero-point expansion."], "on_the_method": {"known_error": "We have no test with 4f electrons held in the core, and in our tests on 54 other crystals with direct gaps over 1.2 eV, it missed the refractive index measured below the gap by 3% on average."}}, "run_times": {"this_property": ["Our DFT code, HSE06 single point with band energies (38 atoms, 18 k-points, bands at 7 k-points): 2.9 min on 16 vCPUs (AMD EPYC).", "Our DFT code, r²SCAN+rVV10 single point with independent-particle optics, 2 runs (38 atoms, 60 k-points): 32 s (1 k-point for the optics, 67 empty bands) and 6.4 min (99 empty bands) on 16 vCPUs (AMD EPYC).", "Together these used 2.6 vCPU-hours."]}}